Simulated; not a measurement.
{"formula": "CaPd2Al5", "space_group": "Immm", "property": "plasma frequency and Fermi velocity", "method": {"name": "r²SCAN", "program": "The DFT code and BoltzTraP2 26.3.1", "known_error": "In our tests on 28 metals, its plasma frequencies missed the measured ones by 13% in the median and were mostly too high, most of all in the magnets Fe and FeSn, at 1.7 and 2.6 times the measured."}, "notes": ["BoltzTraP2 interpolated the bands from 645 irreducible k-points. The sums over the Fermi surface are at 300 K, without spin–orbit coupling. The plasma frequency is Drude's, unscreened. All electrons are taken to have one mean free path λ, which isn't calculated. Correlations that make electrons heavier are left out."], "values": {"plasma_frequency_eV": 5.24, "rms_fermi_velocity_1e5_m_per_s": 8.11, "resistivity_times_mean_free_path_1e-16_ohm_m2": 15.4, "lowest_plasma_frequency_eV": 4.84, "highest_plasma_frequency_eV": 5.73, "resistivity_times_mean_free_path_along_best_axis_1e-16_ohm_m2": 13.2, "resistivity_times_mean_free_path_along_worst_axis_1e-16_ohm_m2": 17.8}, "structure": {"cell": {"a": 4.01, "b": 7.363, "c": 9.846}, "sites": [["Ca", "2a", 0, 0, 0], ["Pd", "4j", 0.5, 0, 0.2552], ["Al", "2d", 0.5, 0, 0.5], ["Al", "8l", 0, 0.1887, 0.3492]], "relaxed_in": "r²SCAN", "starting_structure": "a calculated one from the Open Quantum Materials Database"}, "ground_state": {"method": "r²SCAN", "program": "dft", "energy_above_hull_meV_per_atom": 45, "magnetic_order": "none"}, "notes_on_the_results": {"notes": ["The plasma frequency is 5.73 eV along a, 5.10 along c and 4.84 along b, with a root mean square of 5.24. On their own k-mesh, these sums have 0.29 states per eV and atom at the Fermi level.", "The resistivity times λ is 13.2 × 10⁻¹⁶ Ω m² along a, 16.0 along c and 17.8 along b, with a harmonic mean of 15.4."]}, "run_times": {"this_property": ["r²SCAN single point with band energies (8 atoms, 288 k-points, bands at 98 k-points): 11 s on 4 vCPUs (AMD EPYC).", "r²SCAN single point with band energies, 4 runs (8 atoms, 288 k-points): from 7 s (bands at 244 k-points) to 13 s (bands at 645 k-points) on 16 vCPUs (AMD EPYC), summing to 38 s.", "BoltzTraP2, band interpolation and Boltzmann transport, 3 runs (8 atoms, 6 bands): from 10 s (98 irreducible k-points) to 10 s (645 irreducible k-points) on 4 vCPUs (AMD EPYC), summing to 30 s.", "Together these used 13 vCPU-minutes."]}}